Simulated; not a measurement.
{"film": "amorphous In–Ga–Zn oxide (In:Ga:Zn = 1:4:1)", "defect": "an oxygen vacancy", "method": "Plane-wave PAW DFT in VASP 6.6.1, with the potentials In_d, Ga_d_GW, Zn, O and H, at 450 eV, in a periodic amorphous cell of about 72 metal atoms, made self-consistent at the one k-point (¼, ¼, ¼). Each run begins with a rough one in PBEsol, which in a charged cell gives a BRMIX warning, as it starts from neutral atoms. Every run is a single point at a structure that r²SCAN relaxed in our DFT code, in a cell that a learned potential had quenched. A defect's structure is a minimum from a search about one site. It needn't be the lowest there, nor its charge the stable one. The cell has one defect for about 100 O, and a uniform background cancels any charge. Its O are matched to the perfect film's by the least movement, which also names any vacant site, and a distance from the defect is from the nearest of that site and its H. r²SCAN and LAK are meta-GGAs, and HSE06 is a screened hybrid. A hyperfine coupling, as ESR or ENDOR sees it, is between the cell's one unpaired electron and a nucleus, with the atoms at rest, scalar relativity and no spin–orbit coupling. It has an isotropic (Fermi contact) part and a dipolar one, and its principal values include both. The core's polarisation is included for O, and left out for the metals. The nuclear g-factors are 5.586 for ¹H, −0.758 for ¹⁷O, 1.231 for ¹¹⁵In, 1.344 for ⁶⁹Ga and 0.350 for ⁶⁷Zn, from PySCF's table. An atom's spin is that within its own sphere, so the atoms' spins add up to less than one, and H's small sphere holds only about 37% of a neutral H atom's. The spread is the share of the atoms over which the spin lies, by the participation ratio of their spins' sizes. The pattern's standard deviation is that in field of all the ESR lines together, resolved splittings included, from the couplings of all the cell's In, Ga and H, taken as those isotopes, over all directions, at a g of 2 and in a much greater field. It isn't one line's width, and where one nucleus gives most of it, ESR may see separate lines. In, Ga and Zn count as bonded to O within 2.65, 2.35 and 2.5 Å, and to H within 2.45, 2.2 and 2.25, and H to O within 1.3.", "film's_making": "The film is modelled by 8 cubic, periodic and stoichiometric cells of 174 atoms, with no surface and no hydrogen of their own. A learned potential cooled each from a melt, at 10 K/ps from 1,900 to 700 K, at no pressure. r²SCAN relaxed the cells to zero pressure, though a cube keeps a shear stress of about 1 GPa, and aged them: it put a vacancy (neutral, and +2) or a proton at each O, or a hydride beside each metal atom, relaxed, undid that and relaxed again, and kept any form that was over 0.04 eV lower with no O–O or metal–metal bond. A wider search can still find lower ones. A sputtered or ALD film isn't made so, and its structure may differ.", "known_errors": "Such a form is almost never the stable one, and many sites have none. Of about 2,100, 99% lay over the mean of the two neighbouring charges in HSE06, and a neutral H atom by 1.7 to 3.2 eV. In eight small radicals in r²SCAN, each element's largest principal values were on average within 3% of those of PySCF with all electrons. In another, whose spin lies in a p orbital of O, r²SCAN's isotropic part there was 50% too large, and HSE06's 4%. At a Zn with spin in its d shell, the core's term that is left out can exceed the isotropic coupling. In six defects' cells in r²SCAN, four k-points moved the largest isotropic coupling by at most 3%, though in three the gap closed, so a larger cell, which wasn't tried, might not hold the electron so. LAK's and HSE06's values are at r²SCAN's structure, and would differ at their own. No second code has repeated a film.", "lab_check": "Against the largest principal values at ten nuclei, of interstitial Zn in ZnSe, H in CaF₂, muonium in MgO and the radicals ZnH, GaO and InO, HSE06's median miss was 5%, with eight within 30%, which passes our bars of 15% and three quarters. r²SCAN's was 5%, and LAK's 6%. But the only Ga and In among them, in GaO and InO, were 46 and 68% too small in HSE06, 30 and 44% in r²SCAN, and 10 and 12% in LAK. We found no measured coupling of a vacancy, or in a film.", "series": "Hyperfine couplings: oxygen vacancies in amorphous In–Ga–Zn oxide (In:Ga:Zn = 1:4:1)", "cell": {"name": "cell 5, site 144, from a later search", "atoms_with_no_defect": "In12 Ga48 Zn12 O102", "side_Å": 12.86, "film's_density_g/cm³": 5.53}, "charge": "+1", "metals_about_the_vacant_site_in_the_perfect_film": "GaZn2", "atoms_within_4_Å_of_the_defect_or_described_below,_by_their_numbers_in_this_cell,_xyz_in_Å": "the vacant site: 0.00 0.00 0.00; Ga 21: 0.72 1.14 1.22; Zn 71: 0.41 -1.86 -0.68; Zn 68: -2.08 -0.93 0.12; O 147: -2.26 0.50 -1.43; O 74: -1.39 -1.97 -1.47; O 117: 1.64 -2.41 0.55; O 168: 1.03 2.82 0.37; O 143: 2.43 0.73 1.68; O 155: 0.48 -0.87 2.90; O 166: -0.41 1.82 2.49; O 109: -2.84 0.23 1.37; Ga 40: -1.61 -0.57 -2.73; O 127: 0.05 0.06 -3.30; O 108: -1.74 -2.57 1.41; O 139: -1.89 2.94 0.29; Ga 54: -2.29 2.30 -1.42; In 7: 2.51 -1.32 2.17; Ga 17: -1.03 -1.91 3.01; O 103: 2.83 -0.43 -2.40; Ga 20: -2.04 1.09 2.97; O 161: 0.84 -2.84 -2.36; O 146: -0.93 2.90 -2.53; Ga 52: -0.41 3.92 0.57; In 8: 2.24 -4.31 1.01; In 2: 0.36 3.32 3.89", "electrons": "one more than O²⁻, OH⁻, H⁻ and H₂ need", "spin's_spread": {"r²SCAN": 0.037, "LAK": 0.039, "HSE06": 0.033}, "atom_with_the_most_spin_in_its_sphere": {"r²SCAN": "Ga 21", "LAK": "Ga 21", "HSE06": "Ga 21"}, "nuclei,_which_are_any_H_and_the_atoms_with_the_most_spin_or_contact_density": [{"nucleus": "⁶⁹Ga of atom 21", "neighbours": "O at 1.82, 1.83 and 1.91 Å; nearest metal Ga at 3.07 Å", "from_the_defect_Å": 1.82, "in_the_perfect_film": "O at 1.81, 1.82, 1.84 and 1.90 Å; nearest metal Ga at 3.04 Å", "moved_from_there_Å": 0.07, "spin_in_s,_p_and_d": {"r²SCAN": "0.101 0.103 0.005", "LAK": "0.100 0.098 0.004", "HSE06": "0.102 0.104 0.007"}, "isotropic_coupling_MHz": {"r²SCAN": 1941, "LAK": 1949, "HSE06": 1936}, "principal_values_MHz": {"r²SCAN": [1876, 1878, 2068], "LAK": [1882, 1883, 2083], "HSE06": [1870, 1871, 2067]}}, {"nucleus": "⁶⁷Zn of atom 71", "neighbours": "O at 1.82, 1.97 and 1.99 Å; nearest metal Zn at 2.78 Å", "from_the_defect_Å": 2.02, "in_the_perfect_film": "O at 1.89, 1.89, 1.97 and 2.22 Å; nearest metal Zn at 2.75 Å", "moved_from_there_Å": 0.36, "spin_in_s,_p_and_d": {"r²SCAN": "0.013 0.017 0.014", "LAK": "0.010 0.017 0.016", "HSE06": "0.013 0.018 0.012"}, "isotropic_coupling_MHz": {"r²SCAN": 56.8, "LAK": 45.0, "HSE06": 54.0}, "principal_values_MHz": {"r²SCAN": [50.9, 55.9, 63.6], "LAK": [38.7, 44.0, 52.4], "HSE06": [48.3, 52.7, 60.9]}}, {"nucleus": "¹⁷O of atom 143", "neighbours_(and_how_many_O_each_metal_has)": "Ga at 1.82 Å (3 O), Ga at 1.86 Å (5 O), In at 2.11 Å (6 O)", "from_the_defect_Å": 3.04, "in_the_perfect_film": "Ga at 1.82 Å (4 O), Ga at 1.85 Å (5 O), In at 2.11 Å (6 O)", "moved_from_there_Å": 0.03, "spin_in_s,_p_and_d": {"r²SCAN": "0.005 0.031 0.000", "LAK": "0.005 0.033 0.000", "HSE06": "0.005 0.029 0.000"}, "isotropic_coupling_MHz": {"r²SCAN": -45.2, "LAK": -46.3, "HSE06": -45.4}, "principal_values_MHz": {"r²SCAN": [-38.4, -39.0, -58.1], "LAK": [-39.7, -40.0, -59.3], "HSE06": [-38.9, -39.4, -58.0]}}, {"nucleus": "¹⁷O of atom 155", "neighbours_(and_how_many_O_each_metal_has)": "Ga at 1.83 Å (4 O), Zn at 2.04 Å (4 O), In at 2.20 Å (6 O)", "from_the_defect_Å": 3.07, "in_the_perfect_film": "Ga at 1.82 Å (4 O), Zn at 2.00 Å (4 O), In at 2.18 Å (6 O)", "moved_from_there_Å": 0.12, "spin_in_s,_p_and_d": {"r²SCAN": "0.003 0.032 0.000", "LAK": "0.003 0.033 0.000", "HSE06": "0.003 0.028 0.000"}, "isotropic_coupling_MHz": {"r²SCAN": -27.1, "LAK": -28.4, "HSE06": -26.8}, "principal_values_MHz": {"r²SCAN": [-20.7, -20.9, -39.9], "LAK": [-22.1, -22.2, -41.0], "HSE06": [-21.0, -21.2, -38.4]}}, {"nucleus": "¹¹⁵In of atom 8", "neighbours": "O at 2.03, 2.05, 2.08, 2.34 and 2.42 Å; nearest metal Ga at 3.02 Å", "from_the_defect_Å": 4.96, "in_the_perfect_film": "O at 2.01, 2.04, 2.09, 2.34 and 2.46 Å; nearest metal Ga at 3.02 Å", "moved_from_there_Å": 0.03, "spin_in_s,_p_and_d": {"r²SCAN": "0.005 0.003 0.001", "LAK": "0.005 0.003 0.001", "HSE06": "0.005 0.003 0.001"}, "isotropic_coupling_MHz": {"r²SCAN": 171, "LAK": 147, "HSE06": 146}, "principal_values_MHz": {"r²SCAN": [168, 168, 177], "LAK": [144, 144, 154], "HSE06": [143, 143, 152]}}, {"nucleus": "¹¹⁵In of atom 2", "neighbours": "O at 2.11, 2.11, 2.17, 2.19, 2.26 and 2.57 Å; nearest metal Ga at 3.29 Å", "from_the_defect_Å": 5.13, "in_the_perfect_film": "O at 2.11, 2.12, 2.17, 2.18, 2.27 and 2.55 Å; nearest metal Ga at 3.30 Å", "moved_from_there_Å": 0.03, "spin_in_s,_p_and_d": {"r²SCAN": "0.003 0.002 0.000", "LAK": "0.003 0.002 0.000", "HSE06": "0.003 0.002 0.000"}, "isotropic_coupling_MHz": {"r²SCAN": 97, "LAK": 82, "HSE06": 86}, "principal_values_MHz": {"r²SCAN": [94, 95, 102], "LAK": [80, 80, 87], "HSE06": [83, 84, 91]}}], "ESR_pattern's_standard_deviation_mT": {"whole": {"r²SCAN": 80.5, "LAK": 80.1, "HSE06": 79.6}, "without_the_nucleus_that_adds_most": {"r²SCAN": 21.2, "LAK": 18.2, "HSE06": 18.3}}, "run_times": ["r²SCAN single point with spin, and hyperfine couplings, in VASP (173 atoms): 3,306 s on 16 vCPUs (AMD EPYC).", "LAK single point with spin, and hyperfine couplings, in VASP (173 atoms): 1,892 s on 16 vCPUs (Intel Xeon).", "HSE06 single point with spin, and hyperfine couplings, in VASP (173 atoms): 3,726 s on 32 vCPUs (Intel Xeon)."]}